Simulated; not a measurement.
{"material": "amorphous SiO₂/largely crystalline HfO₂ with an oxide layer of U, at 10.9×10¹⁴ cations/cm²", "family": "thinner and thicker dipole layers between amorphous silica and largely crystalline hafnia", "design": {"dopant": "U", "codopant": null, "share": 50, "cations": 12}, "added_cations_1e14_per_cm2": {"U": 10.88}, "method": "Learned potentials made this structure. NEP89 quenched the two films, and PET-MAD relaxed them, and then, with every mass set to 25 u, melted the middle of the stack at 5000 K, held it at 3200 K for 4.5 ps, cooled it to 1400 K in 9 ps and then to 100 K, and relaxed it. r²SCAN at 500 eV (PAW, Γ point, dipole correction) then relaxed it for up to 12 steps, towards 0.12 eV/Å. Atoms tagged 0 stayed where the potentials put them, and those tagged 2 moved as one body. The undoped stacks' and crystalline oxides' values were calculated beforehand in the DFT code, with the same PAW files. A threshold shift is the vacuum step of a blank, which is the same stack with a layer of HfO₂, less this stack's. The blank's layer has as many cations as this one. What HSE06 adds to the blank is taken from a blank with eight. No cell was tested for whether bonds still join the silica to the hafnia.", "check_against_measurements": "At this dose the method failed its check. With La, Al and Y, mean shifts from the blank were 0.37 V off, where predicting no shift gives 0.29, though the three came out in the measured order. From the stack with no layer, which wasn't the check's zero, they were 0.20 V off. The measured values were interpolated or scaled from other doses, and the other elements and quantities are unchecked at this one. No measured shift was compared for U.", "limits": "There is no silicon channel, gate metal or fixed charge, and the layer was put at the interface by hand. The potentials have no explicit long-range electrostatics. PET-MAD's energies favour large dipoles more than r²SCAN's do, so it probably exaggerates differences between layers. The slab's free faces can set its gap. The melt's height is fixed by an assumed volume for each oxide, which the added thickness mostly repeats.", "note": "This is one small glass. Its step scatters from glass to glass by 0.6 to 1.2 V, depending on the layer, so only the mean of many is a prediction. A state's shares are as the DFT code divides it among the atoms, and another division would give other shares.", "zero_of_the_shifts": "The blank only adds HfO₂ to HfO₂, which should shift nothing, yet its vacuum step lies 0.41 ± 0.05 V from that of the stack with no layer, for an unknown cause. So the zero of these shifts is unsure by about that much, and those from the blank were mostly more negative than the measured ones. This layer's mean shift is negative from the blank and positive from the stack with no layer, so the calculation doesn't show which way it moves a threshold.", "threshold_shift_of_all_cells_V": {"mean": -0.301, "standard_error": 0.068, "cells": 117, "mean_from_the_stack_with_no_layer": 0.096}, "r2SCAN": {"vacuum_step_hafnia_less_silica_eV": -1.111, "slab_gap_eV": 1.444, "highest_filled_state_shares": {"O": 0.94, "Si": 0.0, "Hf": 0.05, "U": 0.01}, "lowest_empty_state_shares": {"O": 0.1, "Si": 0.0, "Hf": 0.0, "U": 0.9}, "threshold_shift_V": -1.167, "largest_force_left_eV_per_angstrom": 0.161, "dopants": {"U": {"effective_coordination_number": 4.05, "oxygen_bond_angstrom": 1.98, "share_of_its_oxygens_on_Si": 0.07, "share_of_its_oxygens_on_Hf": 0.35}}, "Si_O_Si_bridges": 46, "oxygens_on_one_Si": 4, "O_O_bonds": 0}, "structure_from_the_learned_potentials": {"cell_angstrom": [10.5, 10.5, 33.0], "elements": "O O O Si O O Si O O Si Si Si O O Si Si O Si O Si O Si Si Si O O Si O Si O O O Si Si O O Si O O Si O O Si O O O O O O O O O O Si O Si Si O O Si O O O O O O O O Si O O O O Hf Hf O O O O O O O O Hf Hf O O Hf O O O Hf O O O O Hf Hf O O O O Hf O Hf O O O Hf O Hf Hf O O O O O Hf Hf Hf O O O Hf Hf O O Hf O Hf O O O Hf O Hf O O O O Hf O Hf O O O O U O O O O O U O O O O O U O O O O O O U U O O O O U O O O O U U O O O O U U O O O O U O U", "tags": "011011110011110001000010000011011101011110111101000011001110011110001010212112212221211212111111112222111222212212111221122122111222221121122211111111111111111111111111111111111111111111111111", "positions_angstrom": [[9.99, 1.163, 5.566], [6.545, 1.424, 10.721], [3.968, 7.249, 13.704], [6.334, 0.602, 7.356], [10.404, 8.335, 9.498], [7.957, 5.247, 12.652], [8.32, 3.787, 12.011], [0.264, 9.426, 11.72], [8.33, 4.993, 8.059], [7.31, 4.896, 9.323], [0.062, 1.611, 9.41], [4.139, 8.671, 10.06], [8.164, 9.773, 10.967], [0.867, 2.572, 10.404], [10.016, 8.405, 7.947], [2.273, 7.023, 7.176], [2.165, 5.665, 6.278], [7.612, 6.603, 11.778], [5.89, 4.426, 8.643], [10.462, 2.546, 6.356], [2.137, 4.033, 8.348], [7.879, 7.685, 6.133], [3.716, 3.878, 11.72], [8.198, 4.75, 6.442], [9.816, 9.944, 7.446], [5.176, 10.099, 6.804], [4.969, 8.501, 7.026], [7.59, 0.715, 6.338], [5.2, 0.99, 11.492], [7.276, 6.26, 10.207], [8.616, 7.689, 7.571], [4.282, 2.352, 11.55], [0.854, 3.822, 11.41], [9.17, 9.14, 12.096], [2.608, 6.528, 8.702], [7.846, 3.828, 10.452], [9.007, 10.452, 6.121], [2.196, 3.75, 12.342], [3.602, 4.579, 10.271], [7.712, 0.526, 10.077], [2.522, 7.682, 22.178], [3.49, 7.952, 6.582], [4.742, 6.682, 12.415], [8.896, 7.54, 11.961], [9.027, 1.426, 9.873], [5.677, 0.786, 13.048], [8.546, 9.016, 5.37], [9.932, 3.733, 12.151], [6.987, 0.029, 8.721], [0.841, 7.789, 7.226], [8.214, 6.169, 5.599], [1.482, 3.083, 5.995], [4.238, 7.375, 11.026], [6.523, 1.898, 13.888], [6.249, 7.796, 6.288], [5.566, 3.624, 7.244], [2.332, 5.146, 9.482], [6.29, 7.199, 12.448], [0.907, 0.254, 9.484], [2.477, 4.132, 6.763], [10.492, 2.224, 7.938], [7.584, 2.67, 12.918], [4.661, 10.099, 10.779], [2.512, 8.908, 10.005], [7.301, 10.147, 17.802], [5.664, 2.043, 7.556], [4.088, 3.887, 6.616], [4.992, 8.235, 8.615], [0.965, 9.336, 10.242], [6.736, 4.058, 6.195], [1.048, 5.174, 10.487], [9.41, 3.754, 6.012], [3.568, 0.534, 25.617], [0.859, 0.558, 23.186], [2.156, 5.79, 26.102], [9.559, 10.01, 16.143], [1.568, 1.966, 21.625], [8.777, 2.292, 27.581], [8.778, 9.288, 27.582], [9.845, 4.428, 17.265], [1.041, 0.541, 25.816], [6.292, 4.042, 25.817], [0.719, 9.292, 27.628], [7.611, 4.071, 20.112], [10.072, 0.54, 27.209], [7.273, 2.582, 24.024], [5.166, 5.776, 23.909], [2.157, 9.29, 26.102], [5.251, 7.547, 21.792], [8.778, 5.792, 27.584], [8.203, 3.686, 22.089], [9.38, 4.201, 23.647], [6.58, 3.3, 18.254], [5.672, 10.27, 20.018], [10.255, 9.382, 23.566], [6.996, 8.18, 20.033], [0.423, 3.206, 20.525], [8.002, 1.585, 22.364], [8.82, 7.535, 25.624], [3.527, 9.288, 27.575], [8.82, 0.536, 25.625], [0.718, 2.292, 27.629], [4.109, 0.525, 23.623], [3.915, 2.933, 20.72], [1.244, 6.064, 22.003], [6.293, 0.543, 25.816], [3.567, 4.038, 25.618], [1.039, 4.04, 25.814], [4.82, 7.54, 27.203], [2.618, 5.458, 23.418], [7.408, 9.292, 26.109], [2.155, 2.292, 26.101], [7.473, 8.878, 23.789], [5.966, 2.291, 27.63], [2.344, 9.816, 23.956], [9.574, 4.794, 20.166], [3.54, 0.116, 21.713], [4.82, 0.54, 27.202], [10.072, 4.04, 27.208], [2.743, 3.458, 22.564], [2.253, 2.022, 23.987], [1.042, 7.54, 25.815], [6.293, 7.542, 25.818], [6.188, 4.284, 23.222], [4.82, 4.04, 27.202], [5.967, 5.79, 27.63], [4.393, 5.511, 19.403], [4.056, 7.299, 23.479], [7.785, 5.545, 23.953], [7.407, 2.292, 26.108], [3.525, 2.289, 27.572], [3.527, 5.792, 27.573], [0.72, 5.79, 27.628], [10.072, 7.54, 27.208], [9.043, 1.744, 17.916], [9.181, 7.829, 23.573], [3.569, 7.536, 25.617], [4.898, 9.169, 23.71], [6.202, 4.908, 21.264], [8.817, 4.039, 25.625], [7.407, 5.791, 26.11], [5.967, 9.293, 27.63], [6.407, 9.23, 22.15], [6.866, 2.105, 20.501], [6.085, 6.186, 14.929], [1.173, 1.175, 16.345], [1.883, 3.795, 16.353], [2.23, 9.091, 20.44], [4.534, 4.878, 16.621], [3.985, 2.786, 17.999], [8.078, 10.249, 21.434], [3.395, 8.341, 16.222], [1.181, 2.933, 18.704], [5.846, 3.25, 16.497], [4.087, 0.674, 16.352], [1.493, 9.313, 18.062], [6.184, 9.069, 15.201], [9.385, 1.834, 20.567], [4.6, 2.864, 23.169], [5.635, 6.88, 19.683], [0.061, 6.168, 14.576], [7.14, 1.364, 15.286], [7.425, 5.807, 19.109], [8.343, 7.364, 15.577], [5.436, 3.014, 14.54], [0.543, 4.066, 22.526], [9.281, 7.109, 19.626], [4.808, 7.184, 15.683], [0.871, 10.027, 21.288], [9.637, 6.979, 17.888], [2.047, 4.632, 20.762], [0.837, 7.298, 20.364], [2.883, 4.389, 18.091], [7.482, 4.447, 15.99], [9.518, 9.311, 19.303], [9.768, 1.873, 23.375], [8.732, 9.662, 13.538], [0.12, 2.792, 16.735], [2.718, 10.3, 17.13], [5.974, 0.681, 22.573], [2.05, 5.969, 18.016], [9.751, 3.546, 14.952], [4.629, 5.022, 12.46], [7.933, 9.576, 15.578], [4.758, 1.342, 20.306], [3.136, 0.379, 19.182], [10.332, 6.136, 23.534], [8.918, 7.316, 21.528], [3.621, 8.207, 19.606], [9.05, 5.497, 15.281], [5.559, 7.388, 17.617], [8.349, 0.398, 19.258]]}, "structure_after_r2SCAN": {"cell_angstrom": [10.5, 10.5, 33.0], "elements": "O O O Si O O Si O O Si Si Si O O Si Si O Si O Si O Si Si Si O O Si O Si O O O Si Si O O Si O O Si O O Si O O O O O O O O O O Si O Si Si O O Si O O O O O O O O Si O O O O Hf Hf O O O O O O O O Hf Hf O O Hf O O O Hf O O O O Hf Hf O O O O Hf O Hf O O O Hf O Hf Hf O O O O O Hf Hf Hf O O O Hf Hf O O Hf O Hf O O O Hf O Hf O O O O Hf O Hf O O O O U O O O O O U O O O O O U O O O O O O U U O O O O U O O O O U U O O O O U U O O O O U O U", "tags": "011011110011110001000010000011011101011110111101000011001110011110001010212112212221211212111111112222111222212212111221122122111222221121122211111111111111111111111111111111111111111111111111", "positions_angstrom": [[9.99, 1.163, 5.566], [6.624, 1.38, 10.766], [4.149, 7.213, 13.78], [6.334, 0.602, 7.356], [10.439, 8.338, 9.489], [8.04, 5.231, 12.622], [8.367, 3.761, 11.971], [0.338, 9.439, 11.677], [8.33, 4.993, 8.059], [7.31, 4.896, 9.323], [0.107, 1.595, 9.398], [4.19, 8.671, 10.078], [8.216, 9.692, 10.881], [0.915, 2.542, 10.406], [10.016, 8.405, 7.947], [2.273, 7.023, 7.176], [2.165, 5.665, 6.278], [7.69, 6.594, 11.76], [5.89, 4.426, 8.643], [10.462, 2.546, 6.356], [2.137, 4.033, 8.348], [7.879, 7.685, 6.133], [3.774, 3.877, 11.71], [8.198, 4.75, 6.442], [9.816, 9.944, 7.446], [5.176, 10.099, 6.804], [4.969, 8.501, 7.026], [7.59, 0.715, 6.338], [5.265, 0.985, 11.527], [7.31, 6.257, 10.203], [8.616, 7.689, 7.571], [4.361, 2.358, 11.548], [0.909, 3.798, 11.405], [9.253, 9.115, 12.004], [2.608, 6.528, 8.702], [7.856, 3.809, 10.43], [9.007, 10.452, 6.121], [2.255, 3.727, 12.332], [3.627, 4.583, 10.266], [7.758, 0.49, 10.06], [2.9, 7.952, 22.132], [3.49, 7.952, 6.582], [4.838, 6.672, 12.428], [8.991, 7.509, 11.938], [9.079, 1.388, 9.886], [5.74, 0.805, 13.09], [8.546, 9.016, 5.37], [9.978, 3.717, 12.131], [6.987, 0.029, 8.721], [0.841, 7.789, 7.226], [8.214, 6.169, 5.599], [1.482, 3.083, 5.995], [4.294, 7.387, 11.065], [6.662, 1.864, 13.92], [6.249, 7.796, 6.288], [5.566, 3.624, 7.244], [2.351, 5.143, 9.478], [6.382, 7.195, 12.443], [0.969, 0.244, 9.424], [2.477, 4.132, 6.763], [10.492, 2.224, 7.938], [7.676, 2.653, 12.911], [4.709, 10.096, 10.815], [2.57, 8.904, 9.996], [7.836, 10.204, 17.636], [5.664, 2.043, 7.556], [4.088, 3.887, 6.616], [4.992, 8.235, 8.615], [1.026, 9.336, 10.199], [6.736, 4.058, 6.195], [1.076, 5.154, 10.492], [9.41, 3.754, 6.012], [3.96, 0.826, 25.589], [1.205, 0.837, 23.178], [2.547, 6.083, 26.074], [9.988, 9.934, 15.878], [1.856, 2.206, 21.571], [9.168, 2.585, 27.553], [9.17, 9.58, 27.555], [10.344, 4.623, 17.002], [1.432, 0.834, 25.788], [6.683, 4.335, 25.789], [1.11, 9.584, 27.6], [8.054, 4.35, 20.085], [10.464, 0.833, 27.181], [7.639, 2.911, 23.985], [5.572, 6.086, 23.875], [2.548, 9.583, 26.074], [5.614, 7.867, 21.758], [9.169, 6.085, 27.556], [8.604, 4.065, 22.083], [9.77, 4.504, 23.633], [7.381, 3.184, 18.291], [6.196, 10.855, 19.628], [10.654, 9.641, 23.593], [7.331, 8.528, 20.013], [0.755, 3.481, 20.504], [8.289, 1.94, 22.302], [9.211, 7.828, 25.596], [3.918, 9.581, 27.547], [9.212, 0.829, 25.598], [1.11, 2.584, 27.602], [4.506, 0.772, 23.591], [4.099, 3.244, 20.634], [1.623, 6.327, 21.937], [6.684, 0.836, 25.788], [3.958, 4.33, 25.591], [1.43, 4.333, 25.786], [5.211, 7.833, 27.176], [3.049, 5.704, 23.288], [7.8, 9.584, 26.081], [2.546, 2.584, 26.073], [7.898, 9.167, 23.755], [6.358, 2.584, 27.602], [2.75, 10.101, 23.897], [9.984, 5.159, 20.134], [3.992, 0.384, 21.628], [5.211, 0.832, 27.174], [10.464, 4.333, 27.18], [3.097, 3.714, 22.531], [2.624, 2.296, 23.943], [1.433, 7.833, 25.788], [6.685, 7.835, 25.79], [6.575, 4.601, 23.147], [5.211, 4.333, 27.175], [6.358, 6.083, 27.603], [4.751, 5.728, 19.479], [4.438, 7.581, 23.458], [8.189, 5.86, 23.939], [7.798, 2.584, 26.08], [3.916, 2.582, 27.544], [3.918, 6.085, 27.545], [1.111, 6.082, 27.6], [10.464, 7.832, 27.18], [9.705, 1.669, 17.753], [9.593, 8.083, 23.568], [3.96, 7.829, 25.589], [5.304, 9.43, 23.689], [6.645, 5.344, 21.228], [9.209, 4.332, 25.598], [7.799, 6.084, 26.082], [6.358, 9.586, 27.602], [6.855, 9.49, 22.146], [6.936, 2.674, 20.803], [6.37, 6.222, 14.943], [1.671, 1.291, 16.295], [2.564, 3.884, 16.457], [2.63, 9.372, 20.47], [5.142, 4.87, 16.811], [4.728, 2.81, 18.14], [8.428, 10.643, 21.287], [3.723, 8.428, 16.224], [1.563, 3.174, 18.68], [6.327, 3.185, 16.603], [4.524, 0.704, 16.39], [1.85, 9.465, 18.073], [6.546, 8.974, 15.216], [9.464, 2.4, 20.332], [4.973, 3.173, 23.068], [6.013, 7.128, 19.715], [0.402, 6.03, 14.227], [7.403, 1.295, 15.24], [7.808, 6.091, 19.072], [8.808, 7.256, 15.376], [5.674, 2.986, 14.678], [0.927, 4.339, 22.486], [9.64, 7.438, 19.623], [5.097, 7.201, 15.709], [1.241, 10.272, 21.302], [10.021, 7.323, 17.894], [2.333, 4.913, 20.653], [1.204, 7.595, 20.323], [3.4, 4.505, 18.214], [7.829, 4.304, 15.887], [9.875, 9.63, 19.313], [10.104, 2.137, 23.254], [8.821, 9.702, 13.424], [0.67, 2.936, 16.644], [3.127, 10.364, 17.143], [6.385, 0.902, 22.573], [2.621, 6.1, 17.915], [10.247, 3.463, 14.859], [4.706, 5.014, 12.441], [8.316, 9.504, 15.497], [5.094, 1.725, 20.201], [3.47, 0.623, 19.134], [10.758, 6.411, 23.501], [9.246, 7.648, 21.539], [4.023, 8.529, 19.576], [9.413, 5.412, 15.018], [5.877, 7.525, 17.657], [8.662, 0.665, 19.115]]}, "run_times": ["melt and quench of 2 cells with the learned potential PET-MAD, 64 runs (192 atoms): 3,184 to 7,906 s each on 4 vCPUs (AMD EPYC, Intel Xeon).", "r²SCAN relaxation, 128 runs (192 atoms): 1,016 to 10,690 s each on 16 vCPUs (AMD EPYC, Intel Xeon).", "HSE06 single point, 4 runs (192 atoms): 844 to 1,442 s each on 16 vCPUs (AMD EPYC)."]}